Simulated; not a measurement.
{"formula": "Sc5SeS5", "space_group": "C2/m", "property": "vacancy", "of": {"defect": "Sc vacancy", "site": ["Sc", "2a", 0, 0, 0], "charge": 0}, "method": {"name": "r²SCAN supercell, relaxed in a fixed cell", "program": "dft", "known_error": "In 25 pure metals the vacancy's energy was 0.3 eV from the measured one on average and up to 1.1 eV off; no alloy or metallic compound was checked, and of magnetic compounds only two oxides, whose O vacancies were 0.3 and 0.9 eV too high."}, "notes": ["It is in a supercell of 66 atoms that repeats every 11.1 Å.", "In the compound the chemical potential of Sc is at most its element's, and wherever it is lower, the vacancy costs less by as much.", "An element's sites are numbered in the order in which the structure lists them."], "structure": {"cell": {"a": 11.686, "b": 5.246, "c": 7.414, "beta": 108.2}, "sites": [["Sc", "2a", 0, 0, 0], ["Sc", "4i", 0.3315, 0, 0.6529], ["Sc", "4i", 0.3368, 0, 0.1813], ["Se", "2b", 0, 0.5, 0], ["S", "2d", 0, 0.5, 0.5], ["S", "4i", 0.1654, 0, 0.3316], ["S", "4i", 0.1722, 0, 0.8412]], "relaxed_in": "r²SCAN", "starting_structure": "a calculated one from the Alexandria database"}, "values": {"formation_energy_with_its_atom_put_in_its_element_eV": 1.56, "the_same_with_no_atom_moved_eV": 1.83, "element_as": "hcp Sc (space group P6_3/mmc, ferromagnetic in r²SCAN, unlike the real metal; the moments lower that metal by about 40 meV per Sc atom)", "change_of_net_moment_muB": 0.0}, "ground_state": {"method": "r²SCAN", "program": "dft", "energy_above_hull_meV_per_atom": 42, "magnetic_order": "none"}, "notes_on_the_results": {"notes": ["Of the sites that DFT relaxed, the cheapest is Sc1.", "Relaxing moves the nearest atoms: 4 S by 0.08 Å outwards; 2 Se by 0.13 Å inwards.", "A learned potential (PET-OMat) gave DFT its first guesses, and found no other low minimum by pushing the atoms around this vacancy. Also relaxed: Sc2, 0.48 eV higher (its largest move is S's 0.11 Å); Sc3, 0.84 eV higher (its largest move is Sc's 0.12 Å). That comparison is only on the relaxation's coarser k-points."]}, "run_times": {"this_property": ["The learned potential PET-OMat, relaxations of a supercell with a vacancy (65 atoms, 3 defect positions): 44 s on 16 vCPUs (AMD EPYC).", "r²SCAN relaxation in a fixed cell, 4 runs (12 k-points): from 16 s (66 atoms, 4 steps) to 44 s (65 atoms, 4 steps) on 16 vCPUs (AMD EPYC), summing to 2.0 min.", "r²SCAN single point, 11 runs: from 16 s (65 atoms, 12 k-points) to 1.7 min (65 atoms, 120 k-points) on 16 vCPUs (AMD EPYC), summing to 7.7 min.", "r²SCAN single point (11 atoms, 72 k-points): 10 s on 4 vCPUs (AMD EPYC).", "Together these used 2.8 vCPU-hours.", "Its runs, timed or not, include those on the perfect crystal, but not any shared ones behind its element's energy."]}}